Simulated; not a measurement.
{"formula": "HfTaAs", "space_group": "Pnma", "property": "orbital make-up of the electronic states", "method": {"name": "r²SCAN, with Löwdin's projections of the states", "program": "our DFT code", "known_error": "In our tests on 61 crystals, our DFT code and VASP agreed within 0.05 eV on a centre and 1 point on a share nine times in ten, but another choice of orbitals often changes a share by 10 to 60% of itself, and typically moves a centre by 0.1 eV, or by 0.3 for an early metal's d and 0.7 for a metal's p."}, "notes": ["Our DFT code projects the states on free atoms' orbitals, made orthogonal by Löwdin's method, and our own script averages over energy, so counts and shares are approximate.", "A shell's centre is the mean energy of the middle 80% of its filled states, over all its element's atoms, and its marks are the means around their 10% and 90% points. Its count includes its share of the bonds, so a formally empty shell has one too.", "Energies are from the Fermi level, and states are counted down to −17 eV. A shell may have gaps between its marks, so its centre is a mean and needn't be a level. Weight in a distant band can pull a mark far out, and the centre too.", "Densities of states are of both spins, and are converged to about 5%, except beside narrow peaks and in dips. Those at the Fermi level are averaged over about 0.1 eV, so beside a steep edge they take in its tail.", "The rest of the states lies in shells that aren't named, such as most elements' outer s, or in no orbital, as between the atoms. Most metals' empty p shells aren't projected on, so their neighbours' counts and shares take in part of that weight.", "These states are calculated without spin–orbit coupling, which would split Hf 5d and Ta 5d."], "values": {"filled_shells": {"Hf 5d": {"electrons_per_atom": 3.2, "centre_eV": -2.91, "lower_mark_eV": -7.8, "upper_mark_eV": -0.8}, "Ta 5d": {"electrons_per_atom": 4.2, "centre_eV": -2.78, "lower_mark_eV": -6.8, "upper_mark_eV": -1.0}, "As 4s": {"electrons_per_atom": 1.4, "centre_eV": -12.96, "lower_mark_eV": -13.6, "upper_mark_eV": -10.1}, "As 4p": {"electrons_per_atom": 3.6, "centre_eV": -5.2, "lower_mark_eV": -7.0, "upper_mark_eV": -3.0}}, "states_at_the_fermi_level_per_eV_per_atom": 0.46, "mean_states_per_eV_per_atom_in_ranges_from_the_fermi_level": {"−1.5 to 0 eV": 0.36, "−0.3 to 0 eV": 0.35, "0 to 0.3 eV": 0.42, "0 to 1.5 eV": 0.58}, "shares_at_the_fermi_level_percent": {"Hf 5d": 45, "Ta 5d": 41, "As 4p": 6, "As 4s": 1, "the rest": 7}, "states_at_the_fermi_level_per_eV_per_atom_of_its_element": {"Hf 5d": 0.61, "Ta 5d": 0.56, "As 4s": 0.019, "As 4p": 0.083}}, "structure": {"cell": {"a": 7.027, "b": 3.569, "c": 8.513}, "sites": [["Hf", "4c", 0.0379, 0.25, 0.165], ["Ta", "4c", 0.1378, 0.25, 0.5599], ["As", "4c", 0.2585, 0.25, 0.8546]], "relaxed_in": "r²SCAN", "starting_structure": "a calculated one from the Open Quantum Materials Database"}, "ground_state": {"method": "r²SCAN", "program": "our DFT code", "energy_above_hull_meV_per_atom": 0, "magnetic_order": "none"}, "notes_on_the_results": {"notes": ["Within 1.5 eV of the Fermi level the density of states, per eV and atom and averaged over about 0.1 eV, is highest (0.80) at the lower end of that range. Within 1.5 eV of the Fermi level it is lowest (0.18) at −0.55 eV."]}, "run_times": {"this_property": ["Our DFT code, r²SCAN single point with density of states (12 atoms, 200 k-points, 1,440-point k-mesh for the density of states): 50 s on 16 vCPUs (AMD EPYC)."]}}